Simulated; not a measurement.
{"formula": "PtInGa4", "space_group": "P2_1/m", "property": "orbital make-up of the electronic states", "method": {"name": "r²SCAN, with Löwdin's projections of the states", "program": "our DFT code", "known_error": "In our tests on 61 crystals, our DFT code and VASP agreed within 0.05 eV on a centre and 1 point on a share nine times in ten, but another choice of orbitals often changes a share by 10 to 60% of itself, and typically moves a centre by 0.1 eV, or by 0.3 for an early metal's d and 0.7 for a metal's p."}, "notes": ["Our DFT code projects the states on free atoms' orbitals, made orthogonal by Löwdin's method, and our own script averages over energy, so counts and shares are approximate.", "A shell's centre is the mean energy of the middle 80% of its filled states, over all its element's atoms, and its marks are the means around their 10% and 90% points. Its count includes its share of the bonds, so a formally empty shell has one too.", "Energies are from the Fermi level, and states are counted down to −12 eV, or −17 for In 5s, In 5p, Ga 4s and Ga 4p. A shell may have gaps between its marks, so its centre is a mean and needn't be a level. Weight in a distant band can pull a mark far out, and the centre too.", "Densities of states are of both spins, and are converged to about 5%, except beside narrow peaks and in dips. Those at the Fermi level are averaged over about 0.1 eV, so beside a steep edge they take in its tail.", "The rest of the states lies in shells that aren't named, such as most elements' outer s, or in no orbital, as between the atoms. Most metals' empty p shells aren't projected on, so their neighbours' counts and shares take in part of that weight.", "These states are calculated without spin–orbit coupling, which would split In 5p and Pt 5d."], "structure": {"cell": {"a": 3.945, "b": 7.931, "c": 7.152, "beta": 97.81}, "sites": [["Pt", "2e", 0.2871, 0.25, 0.5166], ["In", "2e", 0.7036, 0.25, 0.2346], ["Ga", "2a", 0, 0, 0], ["Ga", "2e", 0.3608, 0.25, 0.8698], ["Ga", "4f", 0.2003, 0.5519, 0.3658]], "relaxed_in": "r²SCAN", "starting_structure": "a calculated one from the Alexandria database"}, "values": {"filled_shells": {"Pt 5d": {"electrons_per_atom": 8.9, "centre_eV": -4.29, "lower_mark_eV": -6.1, "upper_mark_eV": -2.4}, "In 5s": {"electrons_per_atom": 1.1, "centre_eV": -5.18, "lower_mark_eV": -9.3, "upper_mark_eV": -1.1}, "In 5p": {"electrons_per_atom": 1.7, "centre_eV": -4.4, "lower_mark_eV": -9.4, "upper_mark_eV": -0.8}, "Ga 4s": {"electrons_per_atom": 1.1, "centre_eV": -6.27, "lower_mark_eV": -10.1, "upper_mark_eV": -1.5}, "Ga 4p": {"electrons_per_atom": 2.0, "centre_eV": -4.12, "lower_mark_eV": -8.9, "upper_mark_eV": -0.8}}, "states_at_the_fermi_level_per_eV_per_atom": 0.3, "mean_states_per_eV_per_atom_in_ranges_from_the_fermi_level": {"−1.5 to 0 eV": 0.35, "−0.3 to 0 eV": 0.29, "0 to 0.3 eV": 0.31, "0 to 1.5 eV": 0.36}, "shares_at_the_fermi_level_percent": {"Ga 4p": 52, "Ga 4s": 17, "In 5p": 12, "Pt 5d": 9, "In 5s": 6, "the rest": 4}, "states_at_the_fermi_level_per_eV_per_atom_of_its_element": {"Pt 5d": 0.17, "In 5s": 0.1, "In 5p": 0.21, "Ga 4s": 0.079, "Ga 4p": 0.23}}, "ground_state": {"method": "r²SCAN", "program": "our DFT code", "energy_above_hull_meV_per_atom": 76, "magnetic_order": "none"}, "notes_on_the_results": {"notes": ["Within 1.5 eV of the Fermi level the density of states, per eV and atom and averaged over about 0.1 eV, is highest (0.41) at −1.10 eV. Within 1.5 eV of the Fermi level it is lowest (0.28) at −0.35 eV."]}, "run_times": {"this_property": ["Our DFT code, r²SCAN single point with density of states (12 atoms, 225 k-points, 1,530-point k-mesh for the density of states): 74 s on 16 vCPUs (Intel Xeon)."]}}